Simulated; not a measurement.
{"formula": "La3Sc5", "space_group": "Cmmm", "property": "Bader charges", "method": {"name": "r²SCAN, with Bader's analysis of the density", "program": "our DFT code", "known_error": "In our tests on over 100 crystals, our DFT code's and VASP's mean charges of an element differed by 0.01 e in the median, and by about 0.3 e at most, in perchlorates, where our DFT code's match a calculation with all the electrons."}, "notes": ["Sites are numbered by element in the order of the structure's list, and are given only where an element's atoms differ by 0.05 e or more.", "A Bader charge is not an oxidation state: in a salt it's usually smaller, and in an alloy it also counts how the atoms share the space.", "Our own script averages the atoms' charges, and gives any maximum of the density on a bond between two like atoms of a non-metal or metalloid to those atoms.", "Electrons between the atoms, as in an electride, count as an atom's unless the density has a maximum there."], "values": {"mean_charges_e": {"La": 0.04, "Sc": -0.03}, "charges_of_unlike_sites_e": {"Sc1": 0.65, "Sc2": -0.11, "Sc3": -0.29}, "mean_basin_volumes_Å3": {"La": 33.1, "Sc": 26.5}}, "structure": {"cell": {"a": 8.866, "b": 10.242, "c": 5.102}, "sites": [["La", "2a", 0, 0, 0], ["La", "4j", 0, 0.2617, 0.5], ["Sc", "2b", 0.5, 0, 0], ["Sc", "4e", 0.25, 0.25, 0], ["Sc", "4h", 0.2536, 0, 0.5]], "relaxed_in": "r²SCAN", "starting_structure": "a calculated one from the Alexandria database"}, "ground_state": {"method": "r²SCAN", "program": "our DFT code", "energy_above_hull_meV_per_atom": 98, "magnetic_order": "none"}, "run_times": {"this_property": ["Our DFT code, r²SCAN single point with Bader charges (8 atoms, 384 k-points): 60 s on 4 vCPUs (Intel Xeon)."]}}